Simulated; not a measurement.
{"formula": "Rb3Ta2AsS11", "space_group": "Cc", "property": "relaxed structure and ground state", "method": {"name": "rVV10", "program": "VASP 6.6.1", "in_general": "The crystal is relaxed with density functional theory in VASP, a plane-wave PAW code, using rVV10, a nonlocal van der Waals functional, with spin. DFT starts from a learned potential's guess (PET-MAD or PET-OMat) where that lies near the starting structure, and from the starting structure too where the guess goes far. A few collinear magnetic orders are tried wherever a moment survives, and the relaxation keeps the starting symmetry unless such an order lowers it. All this is at 0 K, for perfectly ordered crystals, without zero-point energy, spin–orbit coupling or a Hubbard U. VASP gives the energies, forces and stresses, and our own optimiser moves the atoms and the cell, with the stress corrected for the finite cutoff."}, "values": {"volume_Å3_per_atom": 26.23, "density_g_per_cm3": 3.9, "formation_energy_eV_per_atom": -0.897, "band_gap_eV": 1.75, "least_direct_gap_eV": 1.82, "magnetic_order": "none"}, "structure": {"cell": {"a": 14.661, "b": 12.825, "c": 9.624, "beta": 99.78}, "sites": [["Rb", "4a", 0, 0.0662, 0], ["Rb", "4a", 0.1186, 0.4176, 0.757], ["Rb", "4a", 0.2461, 0.0784, 0.6708], ["Ta", "4a", 0.2, 0.2303, 0.2777], ["Ta", "4a", 0.3857, 0.2929, 0.0897], ["As", "4a", 0.4658, 0.1549, 0.825], ["S", "4a", 0.0329, 0.1677, 0.6811], ["S", "4a", 0.0954, 0.3057, 0.0718], ["S", "4a", 0.119, 0.3454, 0.4295], ["S", "4a", 0.1316, 0.0822, 0.3319], ["S", "4a", 0.2015, 0.2074, 0.0192], ["S", "4a", 0.2993, 0.4587, 0.0333], ["S", "4a", 0.3063, 0.4076, 0.2417], ["S", "4a", 0.3332, 0.2501, 0.4763], ["S", "4a", 0.3662, 0.1654, 0.3031], ["S", "4a", 0.3996, 0.3158, 0.8342], ["S", "4a", 0.3998, 0.1011, 0.0179]], "relaxed_in": "rVV10", "starting_structure": "a measured one from the Crystallography Open Database", "before_relaxation": {"space_group": "Cc", "cell": {"a": 14.44, "b": 12.801, "c": 9.569, "beta": 99.29}, "sites": [["Rb", "4a", 0, 0.0663, 0], ["Rb", "4a", 0.1193, 0.4194, 0.7569], ["Rb", "4a", 0.2507, 0.0773, 0.6703], ["Ta", "4a", 0.2014, 0.2295, 0.277], ["Ta", "4a", 0.3872, 0.2915, 0.0916], ["As", "4a", 0.4683, 0.1561, 0.8298], ["S", "4a", 0.0332, 0.1669, 0.6801], ["S", "4a", 0.0978, 0.3037, 0.073], ["S", "4a", 0.1197, 0.3425, 0.4296], ["S", "4a", 0.1335, 0.0831, 0.33], ["S", "4a", 0.2045, 0.2077, 0.0213], ["S", "4a", 0.3, 0.4543, 0.0349], ["S", "4a", 0.306, 0.4042, 0.241], ["S", "4a", 0.3334, 0.2501, 0.4741], ["S", "4a", 0.3675, 0.1667, 0.303], ["S", "4a", 0.4019, 0.3134, 0.838], ["S", "4a", 0.4046, 0.1026, 0.0206]]}}, "measured": ["Measured at 100 K: a = 14.440 Å, b = 12.801 Å, c = 9.569 Å and β = 99.29° (Bera et al., Journal of the American Chemical Society, 2008; COD 4101694). The relaxed volume is 2.2% larger. In the measured cell, the relaxed fractional coordinates put every atom within 0.06 Å of its measured place."], "notes_on_the_results": {"notes": ["Relaxed Rb₃Ta₂AsS₁₁: space group Cc, 34 atoms in the primitive cell, 26.23 Å³ per atom, 3.90 g/cm³", "Neighbours: Rb1 has 11 S at 3.31 to 4.05 Å and 1 Ta at 4.04 Å [1 more S at 4.25 Å]. Rb2 has 11 S at 3.29 to 4.01 Å and 1 As at 3.90 Å [1 more S at 4.27 Å]. Rb3 has 10 S at 3.22 to 3.96 Å and 1 As at 3.45 Å [2 more S at 4.36 to 4.37 Å]. Ta1 has 7 S at 2.25 to 2.81 Å [distorted TaS₇ pentagonal bipyramid]. Ta2 has 7 S at 2.25 to 2.89 Å [distorted TaS₇ pentagonal bipyramid]. As has 3 S (1 at 2.29, 1 at 2.30 and 1 at 2.34 Å) and 2 Rb at 3.45 and 3.90 Å. S1 and S4 have 1 Ta at 2.25 Å and 4 Rb at 3.22 to 3.47 Å. S2 has 1 S at 2.13 Å, 1 Ta at 2.49 Å (S–S–Ta 65°) and 3 Rb (1 at 3.40, 1 at 3.42 and 1 at 3.96 Å). S3 has 1 As at 2.30 Å, 1 Ta at 2.51 Å (As–S–Ta 106°) and 2 Rb at 3.29 and 3.46 Å. S5 has 1 S at 2.13 Å, 2 Ta at 2.51 and 2.89 Å and 4 Rb at 3.44 to 3.96 Å. S6 and S8 have 1 S at 2.10 to 2.11 Å, 1 Ta at 2.49 to 2.50 Å (S–S–Ta 65 to 66°) and 2 Rb at 3.28 to 3.46 Å. S7 has 1 S at 2.10 Å, 2 Ta at 2.50 and 2.81 Å and 2 Rb at 3.46 and 3.57 Å. S9 has 1 S at 2.11 Å, 2 Ta at 2.55 and 2.68 Å and 2 Rb at 3.71 and 3.95 Å. S10 and S11 have 1 As at 2.29 to 2.34 Å, 1 Ta at 2.52 to 2.57 Å (As–S–Ta 90 to 92°) and 3 Rb at 3.62 to 4.05 Å. The shortest Ta–Ta distance is 3.61 Å.", "Formation energy: −0.897 eV per atom, from bcc Rb (space group Im-3m), bcc Ta (space group Im-3m), grey As (space group R-3m) and orthorhombic S₈ (space group Fddd).", "Magnetism: no moments survive from a start with parallel spins.", "Band gap (rVV10): 1.75 eV, indirect, from a point near k = (0, 0.4, 0) to a point near k = (0.85, 0, −0.58). The least direct gap is 1.82 eV, at a point near k = (0.72, 0.03, 0.41). Here k is in the reciprocal axes of the conventional cell."]}, "run_times": {"this_calculation": ["The learned potential PET-MAD, first guess at the structure, which DFT may not use (34 atoms): 19 s on 4 vCPUs (AMD EPYC).", "VASP, rVV10 single point, 2 runs (34 atoms): 4.0 min (9 k-points, spin-polarised, light settings) and 7.2 min (24 k-points) on 32 vCPUs (AMD EPYC).", "The learned potential PET-OMat, finite-difference Hessian to precondition DFT's relaxation (34 atoms): 15 s on 4 vCPUs (Intel Xeon).", "VASP, rVV10 relaxation (34 atoms, 9 k-points, 5 steps): 17 min on 32 vCPUs (Intel Xeon).", "VASP, rVV10 single point with band energies (34 atoms, 12 k-points, bands at 124 k-points): 28 min on 32 vCPUs (AMD EPYC).", "Together these used 30 vCPU-hours."]}}